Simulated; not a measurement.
{"molecule": "Fe(CO)4(OH2)", "what": "The cross section and rate for the ionisation of aquatetracarbonyliron by electrons, with its polarisability, in the gas", "formula": "C4H2FeO5", "ligands": {"CO": "carbonyl", "OH2": "aqua"}, "about": "Each species is calculated as one molecule in vacuum, in its lowest form found. Molecules are chosen to fill series, and some have never been made.", "series": ["The ions of M(CO)4(OH2), in the gas", "The ions of Fe(CO)4L (L neutral), in the gas"], "method": {"structure": "The lowest form found of the neutral, a singlet, from starts that the learned potential OrbMol-v2 proposed. It was relaxed in ωB97X-D3(BJ), in PySCF.", "cross_section": "The binary-encounter-Bethe (BEB) model of Kim and Rudd (Phys. Rev. A 50, 3954), a formula with no fitted constant, on the binding and kinetic energies of Hartree–Fock orbitals from PySCF 2.15.1. Those are in def2-TZVP. The level with the largest share (92%) of the orbital that ωB97X-D3(BJ)'s ion lacks is moved to ωB97M-V's vertical ionisation energy, as is any that lies above that, and the others keep Hartree–Fock's energies, which are often too deep. The rates depend strongly on those levels, so they're rougher than the peak. It's the total over all the ions that a collision gives, but leaves out excitation followed by autoionisation. Orbitals of like energies are listed together. Atoms beyond Ne have that basis uncontracted, and SBKJC core potentials, after Huo and Kim (Chem. Phys. Lett. 319, 576). Ionisation from those cores is left out.", "on_G₀W₀'s_levels": "The same sum, on ωB97X-D3(BJ)'s orbitals in that basis, with their binding energies from PySCF's G₀W₀ (density-fitted, by analytic continuation), and with no level moved. Each estimates a band of the photoelectron spectrum, without spin–orbit coupling, though beyond about 20 eV a real band often breaks up into satellites. Levels that DFT puts deeper than 40 eV only keep DFT's energies, and are marked so. A level's make-up is Löwdin's, in the free atoms' orbitals.", "dipole_and_polarisability": "ωB97M-V without its VV10 term, in PySCF, with all electrons in x2c-TZVPPall and diffuse functions. The polarisability is the electronic part alone, from the dipole in small static fields."}, "checks_against_measurements": ["On 1 measured peak cross section of a transition metal's compound, BEB on Hartree–Fock's levels is off by 0.30 Å² (2.0%), but that is too few to judge. BEB on G₀W₀'s levels is off by 9.7%.", "The rates, and the cross sections away from the peak, aren't checked.", "On 23 measured first photoelectron bands of transition metals' compounds (mostly closed shells), G₀W₀ is off by a mean of 0.25 eV (2.6%) and at most 0.7 eV, which passes the limit of 5% that was set beforehand. Their deeper levels aren't checked.", "On 16 measured polarisabilities (of hydrides, halides, three metallocenes and OsO4), ωB97M-V is off by a mean of 0.31 Å³ (3.6%), which passes the limit of 6% that was set beforehand, as do its trends. It had no case like this one, so this counts as unchecked."], "doubts": ["Some of these results are doubtful; see the notes after them."], "vertical_ionisation_energy_eV": {"ωB97M-V": 7.43, "PBE0-D3(BJ)": 7.63, "r²SCAN-D4": 7.9, "B2GP-PLYP-D3(BJ)": 8.82}, "Hartree–Fock_orbitals_[binding_eV,kinetic_eV,electrons]": [[8.2, 98.1, 2, "moved to the ionisation energy"], [9.0, 110.8, 2], [12.8, 163.8, 4], [16.0, 61.6, 4], [16.6, 59.4, 4], [17.0, 55.2, 6], [17.3, 54.6, 6], [17.8, 55.7, 4], [18.4, 56.0, 2], [19.3, 54.8, 2], [21.5, 69.0, 6], [21.8, 53.6, 2], [22.6, 56.9, 2], [39.0, 71.6, 2], [40.7, 77.5, 8], [73.7, 103.9, 6], [114.2, 56.4, 2], [309.2, 436.2, 8], [561.7, 794.4, 10]], "BEB_cross_section_Å²": {"8 eV": 0.0633, "10 eV": 0.368, "12 eV": 0.726, "15 eV": 1.28, "20 eV": 3.12, "30 eV": 7.84, "50 eV": 12.8, "70 eV": 14.7, "100 eV": 15.5, "200 eV": 13.8, "500 eV": 8.96, "1000 eV": 5.67}, "its_peak": {"eV": 103, "Å²": 15.5}, "BEB_rate_coefficient_for_Maxwellian_electrons_m³_per_s": {"kT = 2 eV": {"value": 4.1e-16, "with_the_methods'_highest_and_lowest_ionisation_energies": [2.3e-16, 4.1e-16]}, "kT = 3 eV": {"value": 2.4e-15, "with_the_methods'_highest_and_lowest_ionisation_energies": [1.7e-15, 2.4e-15]}, "kT = 5 eV": {"value": 1.4e-14, "with_the_methods'_highest_and_lowest_ionisation_energies": [1.2e-14, 1.4e-14]}, "kT = 10 eV": {"value": 7.9e-14, "with_the_methods'_highest_and_lowest_ionisation_energies": [7.3e-14, 7.9e-14]}}, "on_G₀W₀'s_levels": {"G₀W₀_levels_[binding_eV,kinetic_eV,electrons,make-up]": [[7.6, 115.9, 4, "54% Fe 3d"], [8.8, 153.3, 4, "80% Fe 3d"], [14.3, 66.7, 6, "50% O 2p"], [14.5, 65.7, 2, "39% O 2p, 23% C 2s"], [15.4, 56.7, 10, "65% O 2p, 27% C 2p"], [15.6, 53.5, 2, "61% O 2p, 30% C 2p"], [16.0, 53.4, 4, "57% O 2p, 34% C 2p"], [16.3, 55.3, 2, "59% O 2p, 25% C 2p"], [17.0, 59.5, 2, "67% O 2p"], [18.5, 71.1, 6, "54% O 2p"], [19.3, 53.5, 2, "31% C 2s, 25% O 2p"], [20.6, 50.2, 2, "69% O 2p, 27% H 1s"], [34.4, 77.3, 10, "60% O 2s"], [63.4, 103.5, 6, "99% Fe 3p", "DFT's"], [98.7, 56.1, 2, "95% Fe 3s", "DFT's"], [282.7, 435.4, 8, "99% C 1s", "DFT's"], [525.0, 793.7, 10, "100% O 1s", "DFT's"]], "BEB_cross_section_Å²": {"8 eV": 0.0816, "10 eV": 0.605, "12 eV": 1.2, "15 eV": 2.05, "20 eV": 5.2, "30 eV": 10.9, "50 eV": 16.4, "70 eV": 18.4, "100 eV": 19.0, "200 eV": 16.7, "500 eV": 10.7, "1000 eV": 6.72}, "its_peak": {"eV": 96, "Å²": 19.0}, "BEB_rate_coefficient_for_Maxwellian_electrons_m³_per_s": {"kT = 2 eV": 6.6e-16, "kT = 3 eV": 3.9e-15, "kT = 5 eV": 2.2e-14, "kT = 10 eV": 1.1e-13}, "agreement": "Its first level, at 7.53 eV, is 1% above ωB97M-V's vertical ionisation energy. Its peak is 23% above that on Hartree–Fock's levels, and its rate at kT = 3 eV is 63% above theirs."}, "in_ωB97M-V": {"dipole_moment_D": 4.1, "mean_polarisability_Å³": 14.7}, "atoms_in_ωB97X-D3(BJ)_Å": "Fe 0.000 0.000 0.000; C 1.789 -0.179 0.261; O 2.915 -0.308 0.401; C 0.148 -0.695 -1.622; O 0.243 -1.140 -2.667; C -0.706 1.508 -0.712; O -1.152 2.455 -1.175; C -1.049 -1.390 0.519; O -1.701 -2.276 0.823; O -0.177 0.831 1.952; H -1.095 1.052 2.140; H 0.320 1.653 2.013", "notes_on_the_results": {"doubts": ["The double hybrid lies 0.92 eV outside the other functionals' range for the vertical ionisation energy. Either side may be wrong, as where one determinant describes a species badly."]}, "run_times": ["ωB97X-D3(BJ) relaxations of a neutral species, with its vibrations, and its single points in four functionals and with spin–orbit coupling, and its ions at that structure, its Hartree–Fock orbitals and its dipole in small fields, in PySCF (12 atoms): 2,105 s on 8 vCPUs (AMD EPYC).", "ωB97X-D3(BJ) single points of a neutral and its cation, with the neutral's Hartree–Fock orbitals and G0W0 levels, in PySCF (12 atoms): 166 s on 8 vCPUs (Intel Xeon)."]}